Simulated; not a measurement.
{"step": "Mo((CH3)3CN)2(N(CH3)2)2* → Mo((CH3)3CN)(N(CH3)2)2* + (CH3)3CN*", "covered_by": "H*, 13 in the cell, or 7.8 a nm²", "face": "Mo(321)", "about": "Part of a network of reactions for the thermal atomic layer deposition of Mo on itself. The slab was cut from the crystal at rev-vdW-DF2's lattice (a = 3.149 Å), and is 8.2 Å thick, with its lowest 45% of atoms held. It has narrow (110) terraces, between close-packed steps. In rev-vdW-DF2's tests of this slab with Cl, CO and an adatom, a finer k-mesh than the energies' moved an energy of adsorption by up to 0.02 eV (0.9%), a wider cell (where the site was the same) by 0.010 eV (0.5%), and more held layers by 0.007 eV (0.4%), where the percentages are of those energies' mean size.", "method": "Plane-wave PAW DFT in our DFT code. rev-vdW-DF2 made the structures and vibrations, from starts that learned potentials proposed, and r²SCAN+rVV10, optB88-vdW and RPBE are single points on those structures. optB88-vdW is close kin to rev-vdW-DF2, so their agreement shows little. RPBE has no dispersion, so it binds large fragments too weakly, to the slab and to each other. A star marks what is adsorbed. Energies are electronic, with no zero-point energy unless they say so. PET-MAD ran with D3 dispersion. The slab is Mo99, with its lowest 45 atoms held, in a cell of 1.67 nm² by 27.5 Å, with a dipole correction. Its k-mesh is 2×2 shifted for structures and 2×2 shifted for energies, which are extrapolated from a Gaussian smearing of 0.2 eV. Each energy had a search for lower electronic states. rev-vdW-DF2's also tested for a magnet, and the other methods have spin only where it found one. In a bond or a structure the slab's atoms are marked (s) and the layer's (l), and z is from the slab's highest atom under the layer alone. Atoms count as bonded within 1.22 times the sum of their covalent radii plus 0.1 Å, and hollows of different stacking aren't told apart. Wavenumbers are with the slab held still, so by the reduced mass the stretch of a bond to one of its atoms is too low, by up to about half where that atom is much the lighter. The layer is held still too, so the stretch of a heavy atom's bond to one of its light atoms can be several times too low. The layer's copies are spectators, and whatever the equation names is added to them. Every structure has that same count, which stay whole on the slab but are arranged anew, and its energy is taken against the layer alone, as its own search arranged it, which needn't be the lowest way. What is added can squeeze the spectators into the rest of a small cell, which can cost more than on a wide face at this coverage. Only a metal atom that is added, bare or in a complex, may bond to spectators, and not if one of its ligands is their like. Any other bond to one counts as another species, and so as another step. Whether such a layer would form, or last at a process's temperature, isn't tested here. Each reactant and product is at its lowest found, in a cell of its own with the whole layer. But Mo((CH3)3CN)2(N(CH3)2)2* was sought by landing the free molecule, so a lower form may lie behind a barrier. A path may pass through such a form, and the values still count from the given one.", "the_layer_alone_in_rev-vdW-DF2": {"copies_by_their_bonds": {"H to 2 Mo": 9, "H to 3 Mo": 4}}, "search": "The learned potential PET-MAD began 18 scans and 40 guesses with the bonds half made, tried tops in 64 further arrangements of the spectators, and refined the lowest. Another search began from a low pose of Mo((CH3)3CN)2(N(CH3)2)2* that DFT had relaxed. DFT tried only the lowest few paths, and a lower one may exist. Moves between sites, of the spectators too, are taken to be faster than the step.", "known_errors": ["Against 15 barriers of small molecules on Ru, Rh, Ir and NiAl, derived from measurements (three are those of functionals that match molecular beams, one of them RPBE), the mean absolute error was 0.41 eV (46% of the mean size) in rev-vdW-DF2, 0.50 (55%) in r²SCAN+rVV10, 0.35 (39%) in optB88-vdW and 0.16 (18%) in RPBE. On average rev-vdW-DF2 put the 7 from the gas 0.56 eV (77%) too low, the 5 splittings on the surface 0.29 eV (31%) too low and the 3 recombinations 0.28 eV (22%) too high. In rev-vdW-DF2, 29 differences between them of over 0.2 eV (0.87 on average) were 58% off, and 86% had the right sign. So rev-vdW-DF2 missed our pass mark (0.2 eV and 25%, with differences under 50% off and 85% right in sign). RPBE met it. Trends between faces are barely tested. No measured case had a halogen, a precursor or a large ligand, or was on Mo or a silicide.", "In all 26 whole reactions that were checked against tabulated enthalpies (of metal halides, carbonyls and RuO₄), all four methods put the way from the gaseous precursor to the film too far uphill, by a mean 1.6 to 1.9 eV a molecule (47% to 57% of the mean size). Their spread doesn't show this error, and how it's shared among the steps is unknown.", "That check is of clean faces. Among spectators only two values were checked, water's binding among O on Ru and CO's barrier to burning among O on Rh (with 0.44 of a layer, against the measured 0.5), and the mean absolute error was 0.18 eV (20% of the mean size) in rev-vdW-DF2, 0.33 (37%) in r²SCAN+rVV10, 0.18 (21%) in optB88-vdW and 0.27 (30%) in RPBE. These are too few for a pass.", "A lower arrangement may exist. A fragment that is no step's reactant has seldom had such a start.", "Of 161 random states and tops on covered faces, a search twice as long from another seed found one lower by over 0.1 eV for 29 (18%), by 1.12 eV at most, and only a higher one for 25. It found one for 1 of the 2 that had none.", "In 14 random cases with no spin in the narrower cells, VASP's r²SCAN+rVV10 gave the saddles' heights over their two ends within 0.008 eV of this program's on average (1.0% of their mean size), and 0.04 eV at worst."], "outcome": "The top is a saddle that was converged on DFT's forces, with a negative curvature along its mode. DFT relaxations from its two sides gave the structures before and after it. Those could stop at 0.05 eV/Å, so either may be a shelf and no true minimum.", "top_above_the_reactants_eV": {"covered": {"rev-vdW-DF2": 0.2, "r²SCAN+rVV10": 0.22, "optB88-vdW": 0.18, "RPBE": 0.04, "range": "0.18 eV, 112% of their mean size (0.04 eV without RPBE)"}}, "top_above_the_free_molecule_eV": {"covered": {"rev-vdW-DF2": -3.92, "r²SCAN+rVV10": -4.51, "optB88-vdW": -3.89, "RPBE": 0.24, "range": "4.75 eV, 151% of their mean size (0.62 eV without RPBE)", "signs": "differ, but only by RPBE's"}}, "entrance": "PET-MAD pressed the molecule through the layer onto the slab and lifted it off in several ways, and DFT relaxed only the highest point of the lowest one or two, with the height of its centre held and springs that keep its bonds from stretching far, which can raise it. A point whose layer then moved by over 0.8 Å is passed over, so the easiest way in may be lower. It lay 3.3 Å from the slab, and at -0.55 eV against the free molecule in rev-vdW-DF2. So no clear barrier over the gas was seen, but the potential may hide one further in.", "rates": {"about": "By transition-state theory, at kT/h over the highest in free energy of the top and the two sides, with no tunnelling, diffusion or count of equivalent paths. Where two fragments meet, a constant is per site, and is to be multiplied by both coverages. The adsorbate's atoms vibrate harmonically on a rigid slab, with imaginary modes and those under 50 cm⁻¹ raised to that, which understates the entropy of what is loosely bound. They leave out the layer's own vibrations and the entropy of its arrangements. The products apart have no energy here, so no rise to them is counted.", "°C": [200, 300, 400], "forward": {"rev-vdW-DF2_zero_point_change_to_the_top_eV": -0.02, "rev-vdW-DF2_prefactor_over_the_top_at_300_°C_per_s": "1.1e+13", "log10_rate_constant_per_s": {"rev-vdW-DF2": [11.1, 11.5, 11.7], "r²SCAN+rVV10": [10.9, 11.3, 11.6], "optB88-vdW": [11.3, 11.6, 11.9], "RPBE": [12.8, 12.8, 12.9], "range": [1.9, 1.5, 1.3], "range_without_RPBE": [0.4, 0.3, 0.3]}}, "from_the_gas": {"about": "Of an ideal gas that is trapped at every collision, and then either leaves or takes this step, on 15 sites a nm². It assumes a free way to where the path begins, which may be a ready hole in the layer, so the real chance may be orders of magnitude lower.", "collisions_per_site_and_s_at_10_Pa": [4500.0, 4100.0, 3700.0], "log10_chance_per_collision_if_the_way_in_is_free": {"rev-vdW-DF2": [0.0, 0.0, 0.0], "r²SCAN+rVV10": [0.0, 0.0, 0.0], "optB88-vdW": [0.0, 0.0, 0.0], "RPBE": [-12.9, -12.4, -12.0], "range": [12.9, 12.4, 12.0], "range_without_RPBE": [0.0, 0.0, 0.0]}}}, "in_rev-vdW-DF2": {"apart": {"Mo((CH3)3CN)2(N(CH3)2)2*": "Mo to 3 Mo; N to 2 Mo (×2); N to 1 Mo"}, "along_the_path": {"before": {"eV_against_the_top_on_the_structures_mesh": -0.18, "parting_Mo1–N15_Å": 2.18, "bonded": "Mo to 3 Mo; N to 2 Mo (×2); N to 1 Mo"}, "top": {"eV_against_the_top_on_the_structures_mesh": 0.0, "parting_Mo1–N15_Å": 2.8, "bonded": "Mo to 4 Mo; N to 2 Mo (×2); N to 1 Mo"}, "after": {"eV_against_the_top_on_the_structures_mesh": -0.06, "parting_Mo1–N15_Å": 3.27, "bonded": "Mo to 4 Mo; N to 2 Mo (×2); N to 1 Mo"}}, "at_the_top": {"bonds_to_the_slab_Å": {"Mo1–Mo(s)": [2.49, 2.76, 2.92, 3.35], "N15–Mo(s)": [1.97, 2.08], "N29–Mo(s)": [2.04, 2.22], "N34–Mo(s)": [2.31]}, "own_bonds_Å": {"C2–C6": 1.53, "C6–C7": 1.55, "C6–C11": 1.54, "C6–N15": 1.49, "C16–C20": 1.53, "C20–C21": 1.54, "C20–C25": 1.53, "Mo1–N29": 2.09, "C20–N29": 1.5, "Mo1–N34": 2.09, "C30–N34": 1.47, "N34–C35": 1.47, "Mo1–N43": 1.97, "C39–N43": 1.45, "N43–C44": 1.46}, "bader_charge_e": -1.42, "bader_charges_e": {"Mo1": 1.21, "C2": 0.02, "C6": 0.35, "C7": -0.02, "C11": 0.02, "N15": -1.17, "C16": 0.02, "C20": 0.33, "C21": -0.06, "C25": 0.01, "N29": -1.19, "C30": 0.28, "N34": -1.08, "C35": 0.3, "C39": 0.33, "N43": -1.07, "C44": 0.32}, "work_function_eV": {"the_layer_alone": 5.14, "with_it": 3.56}, "wavenumbers_cm-1": "45i 57 60 72 73 82 93 106 118 124 127 147 155 159 173 175 189 196 207 210 218 221 223 233 243 252 263 270 275 277 292 295 305 313 336 354 357 373 398 408 442 446 477 483 503 527 538 573 581 757 761 869 882 885 894 897 902 907 921 921 934 986 992 1000 1001 1004 1026 1045 1050 1095 1097 1104 1124 1132 1144 1177 1193 1194 1200 1200 1218 1302 1325 1333 1333 1341 1358 1367 1375 1383 1394 1397 1398 1402 1404 1411 1414 1416 1417 1420 1425 1429 1429 1432 1437 1441 1448 1450 1451 1458 1465 2674 2745 2788 2851 2865 2877 2902 2907 2921 2923 2937 2938 2944 2950 2951 2957 2959 2973 2980 2998 3003 3004 3015 3032 3032 3037 3038 3055 3077 3097", "to_the_nearest_spectators_Å": ["H32–H(l) 2.11", "H17–H(l) 2.23", "H14–H(l) 2.29"], "structure_Å": "Mo1 0.00 0.00 1.73; C2 0.64 2.85 4.04; H3 1.27 1.95 4.09; H4 -0.40 2.55 4.16; H5 0.91 3.50 4.89; C6 0.86 3.59 2.72; C7 2.34 4.05 2.71; H8 2.54 4.70 1.83; H9 2.56 4.68 3.59; H10 3.04 3.20 2.72; C11 0.01 4.87 2.66; H12 -1.05 4.64 2.49; H13 0.11 5.44 3.59; H14 0.33 5.51 1.83; N15 0.60 2.73 1.53; C16 -2.93 2.75 3.04; H17 -3.24 3.21 2.09; H18 -3.69 3.00 3.80; H19 -1.98 3.20 3.34; C20 -2.82 1.23 2.89; C21 -4.23 0.71 2.56; H22 -4.96 1.04 3.32; H23 -4.27 -0.40 2.53; H24 -4.61 1.13 1.60; C25 -2.35 0.59 4.21; H26 -1.31 0.84 4.43; H27 -2.45 -0.50 4.17; H28 -2.97 0.96 5.04; N29 -1.90 0.87 1.76; C30 0.35 -2.93 1.87; H31 0.46 -3.12 2.95; H32 0.04 -3.92 1.44; H33 1.30 -2.61 1.45; N34 -0.71 -1.96 1.59; C35 -1.89 -2.40 2.35; H36 -2.75 -1.75 2.16; H37 -2.17 -3.43 2.04; H38 -1.67 -2.43 3.44; C39 2.97 0.24 2.78; H40 3.09 0.93 1.94; H41 3.64 -0.63 2.62; H42 3.29 0.75 3.71; N43 1.59 -0.20 2.88; C44 1.35 -0.88 4.15; H45 1.56 -0.21 5.01; H46 0.30 -1.21 4.24; H47 2.00 -1.77 4.26; Mo(s) -1.00 -1.39 -0.63; Mo(s) 1.26 0.00 -0.72; Mo(s) -2.91 0.27 0.09; Mo(s) -0.68 1.81 0.16; Mo(s) 1.76 2.98 -0.05; H(l) 0.03 -6.03 1.30; H(l) -3.50 3.69 -0.07; H(l) 1.23 6.42 -0.08"}}, "notes": ["In RPBE the reactant lies above the free molecule at this structure, so barriers and rates from that state mean little there."], "doubts": ["Some of these results are doubtful; see the notes after them."], "notes_on_the_results": {"doubts": ["In rev-vdW-DF2 3 of 7 starts of Mo((CH3)3CN)2(N(CH3)2)2* on the clean face didn't stay as they were. The lowest of those became Mo((CH3)3CN)2(N(CH3)2)* + N(CH3)2*, 1.67 eV below the given state, which may be short-lived."]}, "run_times": ["a search for a fragment's layers with the learned potential PET-MAD (139 atoms): 1,909 s on 16 vCPUs (AMD EPYC).", "anneals by molecular dynamics, and relaxations with a learned potential, and not DFT (112 atoms): 108 s on one shared H100.", "relaxations with a learned potential, and not DFT (112 atoms): 1 s on one shared H100.", "rev-vdW-DF2 relaxation of a slab in our DFT code, 4 runs (112 atoms): 96 to 201 s each on 16 vCPUs (Intel Xeon).", "rev-vdW-DF2 single point on a slab in our DFT code, with a search for lower electronic states, 4 runs (112 to 159 atoms): 76 to 1,346 s each on 16 vCPUs (AMD EPYC, Intel Xeon).", "a search for a fragment's poses with the learned potential PET-MAD (146 atoms): 4,624 s on 16 vCPUs (Intel Xeon).", "a search for a step's saddles with the learned potential PET-MAD, 4 runs (146 to 159 atoms): 1,577 to 3,586 s each on 16 vCPUs (Intel Xeon).", "a search for a fragment's poses among spectators with the learned potential PET-MAD (159 atoms): 2,766 s on 16 vCPUs (Intel Xeon).", "rev-vdW-DF2 search for a saddle and its ends in our DFT code, with the learned potential PET-MAD choosing the steps, 3 runs (159 atoms): 1,454 to 4,621 s each on 16 vCPUs (AMD EPYC, Intel Xeon).", "r²SCAN+rVV10 single point on a slab in our DFT code, with a search for lower electronic states, 2 runs (112 to 159 atoms): 555 to 625 s each on 16 vCPUs (Intel Xeon).", "optB88-vdW single point on a slab in our DFT code, with a search for lower electronic states, 2 runs (112 to 159 atoms): 76 to 115 s each on 16 vCPUs (AMD EPYC, Intel Xeon).", "RPBE single point on a slab in our DFT code, with a search for lower electronic states, 2 runs (112 to 159 atoms): 54 to 118 s each on 16 vCPUs (AMD EPYC, Intel Xeon).", "rev-vdW-DF2 force constants of an adsorbate by finite differences in our DFT code, 8 runs (159 atoms): 1,506 to 5,790 s each on 16 vCPUs (Intel Xeon)."]}